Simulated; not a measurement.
{"formula": "CdF2", "space_group": "Fm-3m", "property": "the elastic constants, and the bulk, shear and Young's moduli", "method": {"name": "small strains, starting from the crystal as relaxed in PBE+D3", "program": "our DFT code", "run_in": "PBE+D3", "as_run": ["Our DFT code strained the relaxed crystal, in PBE+D3."], "in_general": "The cell is strained slightly along each independent direction, its atoms are relaxed, and the elastic constants are read from the stresses, in the ground state's own method and magnetic order. The moduli are Hill's means for a dense polycrystal at 0 K. They say how a perfect crystal gives at first, and nothing of when it yields or breaks. Our DFT code, VASP or ABINIT gives the forces and stresses, and our own scripts fit the constants to them. Outside our DFT code they also relax the atoms, and they correct VASP's stress for its cutoff."}, "notes": ["Our DFT code strained the relaxed crystal, in PBE+D3."], "values": {"bulk_modulus_in_GPa": 99, "shear_modulus_in_GPa": 29, "Young's_modulus_in_GPa": 79}, "structure": {"cell": {"a": 5.445}, "sites": [["Cd", "4a", 0, 0, 0], ["F", "8c", 0.25, 0.25, 0.25]], "relaxed_in": "PBE+D3", "starting_structure": "a measured one from the Crystallography Open Database"}, "notes_on_the_results": {"notes": ["Elastic constants in GPa (atoms relaxed under strains of about 1%): C₁₁ = 170, C₁₂ = 63.5, C₄₄ = 18.6.", "A polycrystal, by Hill's mean: bulk modulus 99.0 GPa, shear modulus 28.8 GPa, Young's modulus 78.7 GPa, Poisson's ratio 0.37."]}, "run_times": {"this_calculation": ["Our DFT code, PBE+D3 relaxation in a fixed cell for the elastic constants, 2 runs (3 atoms, 432 k-points, 3 steps): 3 to 4 s each on 4 vCPUs (Intel Xeon)."]}}